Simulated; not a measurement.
{"material": "amorphous C₅₂H₄₈ at 1.716 g/cm³", "nominal_atomic_percent": {"C": 52.0, "H": 48.0}, "how_its_cells_were_made": "Learned potentials (NEPs) cooled 6 melts of about 150 atoms (starting temperature 4000 K) at 8.8 K/ps, at the stated density. Of several coolings of each, the amorphous one of lowest energy was annealed by the learned potential PET-MAD. The amorphous ones were 5 from NEP89. VASP, in r²SCAN+rVV10 without spin, then relaxed each glass's atoms at 0 K. Springs hindered gas molecules from forming while it was hot. The density is an input. So fast a quench leaves far more dangling bonds than a real film has, and the composition may really crystallise or unmix.", "remarks": ["Some of these results are doubtful; see the notes after them."], "cell": "Number 1 of 4. One cell's values scatter about the glass's.", "atoms_in_the_cell": {"C": 78, "H": 72}, "structure": {"method": "A learned potential's quench, last relaxed in r²SCAN+rVV10 by our DFT code.", "cubic_cell_side_angstrom": 9.922, "positions_angstrom": {"C": [[2.69, 2.01, 0.56], [7.29, 5.48, 3.87], [0.13, 6.29, 6.5], [5.96, 7.33, 2.61], [5.41, 6.86, 0.08], [7.16, 3.39, 9.84], [0.16, 3.41, 5.27], [0.05, 9.28, 4.05], [7.45, 3.43, 5.05], [8.27, 7.52, 3.79], [9.36, 2.9, 7.52], [4.63, 8.15, 9.87], [9.33, 6.24, 1.35], [3.96, 4.65, 9.62], [5.77, 6.32, 1.47], [4.14, 7.0, 4.46], [4.67, 1.45, 9.2], [0.7, 7.15, 7.65], [0.98, 7.83, 2.36], [0.56, 6.66, 5.09], [8.64, 5.26, 4.26], [2.9, 5.77, 6.66], [7.08, 6.81, 3.48], [8.56, 9.65, 9.14], [7.94, 0.12, 3.36], [5.73, 5.23, 7.94], [1.5, 3.91, 9.32], [1.95, 2.43, 9.23], [7.78, 9.61, 0.47], [4.6, 1.36, 6.74], [7.06, 5.88, 7.99], [0.24, 6.54, 2.6], [1.91, 2.39, 6.69], [7.96, 0.14, 8.01], [8.58, 8.9, 3.73], [8.01, 4.62, 0.04], [2.96, 7.14, 6.65], [7.69, 2.17, 0.62], [2.66, 1.95, 2.98], [3.93, 1.56, 5.5], [0.24, 0.03, 5.32], [2.04, 2.34, 4.21], [4.04, 1.64, 0.55], [3.36, 4.95, 5.56], [0.55, 2.89, 6.52], [4.77, 5.82, 9.04], [6.81, 0.88, 0.55], [6.59, 0.59, 7.99], [3.99, 1.52, 3.01], [3.48, 5.03, 3.1], [5.97, 0.94, 9.19], [2.48, 4.89, 0.01], [5.85, 0.66, 4.3], [3.95, 1.7, 7.96], [6.43, 0.32, 5.54], [1.99, 2.01, 1.75], [6.55, 0.46, 3.05], [1.86, 7.92, 1.18], [2.0, 7.83, 7.39], [2.63, 2.18, 7.92], [0.94, 3.18, 4.15], [8.7, 4.9, 1.17], [2.14, 9.25, 7.73], [5.89, 0.75, 6.75], [8.01, 5.61, 8.9], [8.8, 4.08, 4.92], [2.62, 2.08, 5.47], [3.76, 5.73, 4.37], [6.01, 0.83, 1.83], [1.05, 8.92, 3.2], [6.54, 4.21, 4.08], [4.68, 1.32, 1.79], [0.52, 1.9, 1.67], [7.08, 7.13, 7.18], [9.42, 6.52, 4.0], [4.62, 7.77, 3.26], [4.59, 1.28, 4.27], [3.93, 7.81, 5.71]], "H": [[8.63, 1.93, 0.15], [7.34, 9.68, 5.55], [1.25, 4.21, 8.3], [6.39, 7.11, 9.6], [1.04, 1.82, 9.23], [8.45, 9.64, 1.33], [4.16, 4.21, 2.84], [5.54, 4.35, 4.47], [8.98, 6.33, 6.56], [2.64, 9.39, 8.7], [5.29, 5.44, 6.97], [0.62, 3.6, 3.21], [7.97, 7.72, 7.3], [5.78, 4.15, 8.03], [1.19, 9.78, 7.79], [0.09, 1.6, 2.62], [8.56, 7.03, 1.26], [6.7, 5.79, 1.35], [4.92, 8.63, 8.94], [6.89, 6.93, 6.12], [6.25, 7.77, 7.52], [9.56, 0.94, 5.43], [2.5, 4.57, 3.18], [1.96, 9.51, 3.2], [2.35, 5.27, 7.44], [2.52, 7.06, 1.1], [5.08, 5.55, 1.79], [4.7, 8.81, 3.54], [2.21, 5.88, 9.58], [9.03, 3.91, 7.73], [9.9, 7.91, 7.95], [0.08, 6.42, 0.51], [7.48, 2.36, 4.85], [8.52, 1.02, 3.54], [1.35, 5.99, 4.76], [9.59, 9.33, 9.15], [7.23, 8.67, 0.54], [1.29, 7.96, 0.24], [4.79, 8.86, 0.75], [4.01, 3.87, 8.87], [6.15, 3.63, 0.27], [0.56, 3.99, 9.86], [8.82, 6.31, 8.94], [0.27, 1.12, 0.95], [3.87, 7.74, 2.48], [2.78, 9.75, 7.01], [6.36, 8.24, 2.17], [4.07, 6.41, 8.47], [1.02, 5.76, 2.64], [2.31, 4.9, 1.08], [1.03, 7.63, 5.09], [3.52, 8.78, 5.39], [9.57, 2.4, 8.45], [7.06, 3.53, 6.07], [8.69, 4.22, 2.01], [9.8, 9.27, 6.1], [4.44, 4.23, 0.57], [3.45, 5.73, 2.28], [0.03, 2.81, 1.35], [0.78, 6.48, 8.52], [1.28, 0.26, 5.51], [4.1, 4.18, 5.85], [7.06, 3.13, 8.79], [0.38, 5.26, 6.69], [2.45, 8.83, 1.23], [7.89, 2.36, 1.68], [8.51, 2.38, 7.09], [3.57, 7.96, 9.78], [4.87, 8.06, 6.21], [2.49, 4.35, 5.28], [8.51, 0.15, 7.09], [6.43, 3.66, 3.13]]}}, "density": {"method": "It's an input.", "g_per_cm3": 1.72}, "pressure": {"method": "The static pressure at that density, in r²SCAN+rVV10 by our DFT code.", "known_error": "It was within 1.5 GPa of VASP's in 19 films. It depends on the quench, and isn't a prediction of a deposited film's stress.", "gpa": 5.9}, "thermal_conductivity": {"method": "Calculated by the harmonic theory of Allen and Feldman, in r²SCAN+rVV10 without spin, by our plane-wave PAW DFT code. That relaxed the cell's atoms again at its volume, to 0.003 eV/Å, and found its force constants by perturbation theory, at 500 eV and the k-point (¼, ¼, ¼). They were interpolated to 4×4×4 wavevectors. The long-ranged forces of the Born charges are left out in this cell, where the filled and empty levels at that k-point, which may be a defect's, lie within 0.5 eV, and the levels there are smeared by 0.05 eV. A mode's diffusivity sums its couplings to the others by the heat flux, and we gave that sum's delta function a Gaussian's standard deviation of 2.5 meV, which is four spacings of the lower half of the modes. The modes have Bose–Einstein statistics, and the structure is frozen at every temperature. Anharmonicity, the long free paths of sound waves, any electrons' heat and a film's interfaces are left out.", "known_error": "It failed its check, and can read far too low. For 17 films of silicon nitride, silicon and carbon at room temperature, it gave a median 0.7 of the measured value, and 0.4 to 1.0 for eight in ten. It told them apart no better than one constant does. Hydrogenated silicon came out at a third of the measured value, and a bulk diamond-like carbon at under a tenth. Three carbon films read 0.8 to 1.5 at room temperature, and 0.4 to 0.9 at 100 K.", "cautions": ["Some of these results are doubtful; see the notes after them."], "at_300_k_w_per_m_k": 1.0, "along_x_y_and_z_at_300_k_w_per_m_k": [0.851, 0.58, 1.58], "by_temperature_w_per_m_k": {"100 K": 0.411, "150 K": 0.595, "200 K": 0.752, "250 K": 0.887, "300 K": 1.0, "400 K": 1.19, "500 K": 1.32, "600 K": 1.41}, "notes_on_the_results": {"cautions": ["In this cell, halving or doubling the Gaussian changes the value at 100 K by 11%."]}}, "notes_on_the_results": {"remarks": ["1 of the 6 melts ended with crystallites or stacked layers, and is left out.", "At this density 1 of the 6 melts ended with a large hole, or with no network that runs through the cell in all three directions, and is left out.", "The cells together hold free molecules, which a real film might lose: 1 C2H6, 1 CH4."]}, "run_times": ["r²SCAN+rVV10 relaxation, perturbation theory and Allen–Feldman sums in our DFT code (150 atoms): 630 s on 16 vCPUs (AMD EPYC)."]}